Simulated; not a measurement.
{"material": "amorphous SiO₂/largely crystalline HfO₂ with an oxide layer of Ge, at 10.9×10¹⁴ cations/cm²", "family": "thinner and thicker dipole layers between amorphous silica and largely crystalline hafnia", "design": {"dopant": "Ge", "codopant": null, "share": 50, "cations": 12}, "added_cations_1e14_per_cm2": {"Ge": 10.88}, "method": "Learned potentials made this structure. NEP89 quenched the two films, and PET-MAD relaxed them, and then, with every mass set to 25 u, melted the middle of the stack at 5000 K, held it at 3200 K for 4.5 ps, cooled it to 1400 K in 9 ps and then to 100 K, and relaxed it. r²SCAN at 500 eV (PAW, Γ point, dipole correction) then relaxed it for up to 12 steps, towards 0.12 eV/Å. Atoms tagged 0 stayed where the potentials put them, and those tagged 2 moved as one body. The undoped stacks' and crystalline oxides' values were calculated beforehand in the DFT code, with the same PAW files. A threshold shift is the vacuum step of a blank, which is the same stack with a layer of HfO₂, less this stack's. The blank's layer has as many cations as this one. What HSE06 adds to the blank is taken from a blank with eight. No cell was tested for whether bonds still join the silica to the hafnia.", "check_against_measurements": "At this dose the method failed its check. With La, Al and Y, mean shifts from the blank were 0.37 V off, where predicting no shift gives 0.29, though the three came out in the measured order. From the stack with no layer, which wasn't the check's zero, they were 0.20 V off. The measured values were interpolated or scaled from other doses, and the other elements and quantities are unchecked at this one. No measured shift was compared for Ge.", "limits": "There is no silicon channel, gate metal or fixed charge, and the layer was put at the interface by hand. The potentials have no explicit long-range electrostatics. PET-MAD's energies favour large dipoles more than r²SCAN's do, so it probably exaggerates differences between layers. The slab's free faces can set its gap. The melt's height is fixed by an assumed volume for each oxide, which the added thickness mostly repeats.", "note": "This is one small glass. Its step scatters from glass to glass by 0.6 to 1.2 V, depending on the layer, so only the mean of many is a prediction. A state's shares are as the DFT code divides it among the atoms, and another division would give other shares.", "zero_of_the_shifts": "The blank only adds HfO₂ to HfO₂, which should shift nothing, yet its vacuum step lies 0.41 ± 0.05 V from that of the stack with no layer, for an unknown cause. So the zero of these shifts is unsure by about that much, and those from the blank were mostly more negative than the measured ones. This layer's mean shift is negative from the blank and positive from the stack with no layer, so the calculation doesn't show which way it moves a threshold.", "threshold_shift_of_all_cells_V": {"mean": -0.323, "standard_error": 0.074, "cells": 127, "mean_from_the_stack_with_no_layer": 0.088}, "r2SCAN": {"vacuum_step_hafnia_less_silica_eV": -0.836, "slab_gap_eV": 3.323, "highest_filled_state_shares": {"Si": 0.0, "O": 0.95, "Hf": 0.05, "Ge": 0.0}, "lowest_empty_state_shares": {"Si": 0.04, "O": 0.61, "Hf": 0.05, "Ge": 0.3}, "threshold_shift_V": -1.747, "largest_force_left_eV_per_angstrom": 0.092, "dopants": {"Ge": {"effective_coordination_number": 4.12, "oxygen_bond_angstrom": 1.763, "share_of_its_oxygens_on_Si": 0.32, "share_of_its_oxygens_on_Hf": 0.5}}, "Si_O_Si_bridges": 42, "oxygens_on_one_Si": 12, "O_O_bonds": 0}, "structure_from_the_learned_potentials": {"cell_angstrom": [10.5, 10.5, 30.0], "elements": "Si O O O O O Si O O O O O Si Si O Si O O O Si O O O Si O Si Si Si O O Si Si O Si Si Si O O O Si Si O Si O O Si O O O O O Si O Si O O O O Si O Si O Si O O O O O O O O O O O O O O O Hf Hf O O O O O Hf Hf Hf Hf O O O O O O O Hf O Hf Hf O Hf O Hf Hf O O O O O Hf O O O O O O Hf O O O Hf O O Hf Hf O Hf O O Hf O Hf Hf O Hf O O O O O O Hf Hf Ge Ge O O O O Ge Ge O O Ge O O Ge O O Ge O O O Ge O O Ge O Ge O O O O O O Ge Ge O O", "tags": "110111110011111110000100100001110110001000001000001010101010001011100111111222121221212111212211212222212221112112122112121111122212212211122211111111111111111111111111111111111111", "positions_angstrom": [[0.242, 1.451, 11.411], [9.475, 9.38, 12.513], [5.498, 1.942, 7.57], [4.818, 7.281, 11.444], [8.452, 3.94, 10.868], [3.474, 8.188, 9.495], [2.519, 6.914, 9.182], [2.454, 3.931, 14.483], [8.62, 5.064, 6.47], [3.021, 6.167, 7.777], [8.898, 0.24, 14.977], [6.312, 6.369, 13.264], [4.84, 8.469, 10.314], [5.301, 3.033, 13.214], [0.45, 5.363, 12.243], [7.889, 6.615, 13.2], [2.658, 6.342, 13.287], [2.45, 4.68, 5.568], [6.457, 4.384, 7.799], [3.416, 8.642, 6.031], [3.221, 0.674, 7.21], [8.257, 5.844, 9.029], [1.993, 8.897, 6.827], [6.089, 3.212, 6.748], [4.033, 6.44, 19.022], [8.752, 9.887, 7.092], [2.376, 6.126, 6.262], [6.188, 8.374, 7.582], [5.011, 3.895, 5.744], [4.051, 1.566, 9.7], [1.708, 6.384, 11.968], [5.066, 1.08, 10.901], [9.232, 0.253, 5.793], [7.862, 5.44, 10.533], [10.215, 5.102, 13.659], [0.744, 7.982, 7.354], [3.233, 3.182, 7.563], [9.786, 8.64, 7.265], [1.042, 7.522, 8.873], [7.53, 5.58, 7.586], [8.826, 3.444, 6.372], [0.48, 1.343, 7.41], [0.002, 1.269, 5.851], [3.533, 9.895, 5.001], [2.41, 5.993, 10.536], [3.462, 3.5, 5.964], [7.404, 2.807, 5.9], [4.726, 8.61, 6.965], [8.807, 0.345, 8.412], [3.287, 2.171, 5.057], [1.198, 9.124, 13.998], [3.953, 1.818, 8.112], [0.966, 0.01, 11.598], [2.821, 0.724, 5.604], [1.089, 7.871, 11.732], [9.991, 2.781, 5.444], [4.647, 1.847, 12.285], [9.069, 2.975, 7.914], [5.415, 5.864, 12.012], [6.768, 6.92, 7.164], [9.789, 1.638, 8.471], [0.836, 6.633, 6.424], [0.589, 9.199, 12.478], [7.237, 9.408, 6.918], [4.909, 9.961, 10.977], [0.006, 1.861, 9.882], [10.19, 3.453, 13.864], [3.229, 7.18, 5.35], [1.272, 0.677, 5.09], [8.323, 6.605, 11.604], [6.257, 5.307, 10.732], [6.059, 8.423, 9.215], [0.868, 5.378, 21.049], [8.86, 5.502, 21.335], [8.967, 1.966, 21.374], [9.992, 5.433, 24.95], [1.934, 5.439, 24.989], [7.502, 3.691, 23.181], [2.648, 1.77, 19.563], [0.786, 0.183, 24.57], [4.053, 9.317, 13.936], [10.029, 3.682, 22.992], [1.936, 8.932, 24.989], [8.867, 9.043, 21.23], [4.736, 5.445, 24.931], [10.251, 0.336, 20.899], [3.367, 8.938, 23.454], [10.025, 3.698, 20.797], [2.35, 5.421, 19.599], [9.082, 7.19, 19.323], [4.738, 1.944, 24.932], [3.623, 8.672, 21.093], [10.028, 7.185, 22.993], [4.777, 7.19, 22.972], [0.83, 2.105, 20.549], [3.536, 1.994, 21.322], [8.62, 5.44, 23.477], [9.007, 0.369, 19.301], [8.619, 1.941, 23.477], [0.787, 7.185, 24.571], [7.505, 7.192, 23.181], [6.027, 0.193, 24.564], [4.736, 8.942, 24.928], [10.3, 7.135, 20.942], [0.788, 3.684, 24.572], [2.248, 0.185, 23.171], [4.776, 3.688, 22.976], [10.063, 3.483, 16.396], [8.292, 9.011, 17.34], [3.53, 5.451, 21.329], [6.029, 3.692, 24.564], [6.262, 2.385, 20.483], [3.429, 3.674, 19.356], [7.176, 5.442, 24.994], [0.731, 4.214, 18.925], [2.251, 3.688, 23.174], [9.992, 8.941, 24.949], [7.951, 9.02, 19.372], [0.821, 8.936, 21.414], [1.938, 1.934, 24.989], [4.669, 8.639, 18.03], [6.029, 7.192, 24.561], [2.039, 5.107, 16.832], [6.546, 0.035, 18.86], [7.414, 1.994, 18.985], [8.699, 2.645, 15.298], [6.055, 5.254, 20.7], [3.368, 1.937, 23.457], [7.179, 1.944, 24.999], [7.501, 0.194, 23.182], [4.836, 3.587, 20.906], [7.176, 8.944, 24.995], [3.367, 5.44, 23.457], [4.898, 7.023, 20.775], [2.248, 7.188, 23.17], [8.619, 8.943, 23.475], [5.632, 0.139, 16.136], [6.006, 2.796, 17.731], [1.829, 2.167, 17.419], [4.775, 0.191, 22.976], [9.996, 1.934, 24.945], [10.027, 0.181, 22.99], [7.646, 5.698, 19.533], [5.072, 6.832, 17.134], [5.662, 3.621, 16.227], [2.241, 5.691, 15.028], [2.753, 10.023, 16.191], [6.632, 1.554, 10.612], [8.506, 3.794, 19.331], [6.72, 6.085, 17.86], [5.554, 9.408, 14.865], [0.994, 3.789, 17.263], [5.014, 2.758, 14.778], [0.475, 5.896, 14.826], [1.555, 0.76, 16.348], [1.35, 2.456, 12.082], [1.501, 7.38, 19.519], [2.681, 8.812, 14.881], [8.36, 7.793, 14.193], [8.644, 5.312, 13.767], [7.798, 2.475, 11.558], [4.671, 5.038, 16.242], [2.9, 7.254, 15.718], [9.222, 1.559, 12.072], [2.126, 8.879, 20.226], [6.977, 2.848, 13.082], [4.763, 4.472, 12.61], [1.379, 2.799, 13.778], [6.689, 9.914, 13.587], [5.13, 10.271, 17.807], [7.322, 3.857, 15.658], [1.608, 10.416, 19.582], [3.953, 0.828, 18.474], [8.345, 1.563, 17.005], [5.802, 7.882, 15.611], [1.164, 1.376, 14.747], [8.363, 9.498, 13.826], [9.024, 10.443, 16.809], [0.24, 10.373, 17.027], [6.614, 7.719, 20.125]]}, "structure_after_r2SCAN": {"cell_angstrom": [10.5, 10.5, 30.0], "elements": "Si O O O O O Si O O O O O Si Si O Si O O O Si O O O Si O Si Si Si O O Si Si O Si Si Si O O O Si Si O Si O O Si O O O O O Si O Si O O O O Si O Si O Si O O O O O O O O O O O O O O O Hf Hf O O O O O Hf Hf Hf Hf O O O O O O O Hf O Hf Hf O Hf O Hf Hf O O O O O Hf O O O O O O Hf O O O Hf O O Hf Hf O Hf O O Hf O Hf Hf O Hf O O O O O O Hf Hf Ge Ge O O O O Ge Ge O O Ge O O Ge O O Ge O O O Ge O O Ge O Ge O O O O O O Ge Ge O O", "tags": "110111110011111110000100100001110110001000001000001010101010001011100111111222121221212111212211212222212221112112122112121111122212212211122211111111111111111111111111111111111111", "positions_angstrom": [[0.156, 1.42, 11.394], [9.198, 9.273, 12.323], [5.498, 1.942, 7.57], [4.803, 7.296, 11.418], [8.369, 3.936, 10.863], [3.455, 8.184, 9.462], [2.501, 6.909, 9.172], [2.198, 3.85, 14.559], [8.62, 5.064, 6.47], [3.021, 6.167, 7.777], [8.53, 0.338, 14.669], [6.193, 6.172, 13.212], [4.815, 8.464, 10.278], [5.143, 3.057, 13.106], [0.379, 5.351, 12.144], [7.737, 6.575, 13.196], [2.656, 6.243, 13.218], [2.45, 4.68, 5.568], [6.457, 4.384, 7.799], [3.416, 8.642, 6.031], [3.221, 0.674, 7.21], [8.265, 5.843, 9.023], [1.993, 8.897, 6.827], [6.089, 3.212, 6.748], [3.439, 6.781, 18.672], [8.752, 9.887, 7.092], [2.376, 6.126, 6.262], [6.188, 8.374, 7.582], [5.011, 3.895, 5.744], [4.018, 1.569, 9.691], [1.662, 6.362, 11.944], [5.016, 1.055, 10.879], [9.232, 0.253, 5.793], [7.8, 5.436, 10.506], [10.178, 5.121, 13.583], [0.744, 7.982, 7.354], [3.233, 3.182, 7.563], [9.786, 8.64, 7.265], [1.027, 7.519, 8.87], [7.53, 5.58, 7.586], [8.826, 3.444, 6.372], [0.48, 1.343, 7.41], [0.002, 1.269, 5.851], [3.533, 9.895, 5.001], [2.397, 5.994, 10.517], [3.462, 3.5, 5.964], [7.404, 2.807, 5.9], [4.726, 8.61, 6.965], [8.807, 0.345, 8.412], [3.287, 2.171, 5.057], [0.767, 9.066, 13.978], [3.953, 1.818, 8.112], [0.782, -0.055, 11.58], [2.821, 0.724, 5.604], [1.008, 7.842, 11.728], [9.991, 2.781, 5.444], [4.587, 1.779, 12.27], [9.069, 2.975, 7.914], [5.314, 5.822, 11.899], [6.768, 6.92, 7.164], [9.789, 1.638, 8.471], [0.836, 6.633, 6.424], [0.322, 9.129, 12.408], [7.237, 9.408, 6.918], [4.858, 9.95, 10.925], [-0.013, 1.873, 9.873], [10.037, 3.474, 13.745], [3.229, 7.18, 5.35], [1.272, 0.677, 5.09], [8.219, 6.571, 11.614], [6.187, 5.321, 10.614], [6.055, 8.42, 9.208], [0.275, 5.722, 20.68], [8.264, 5.824, 20.972], [8.323, 2.28, 20.933], [9.362, 5.765, 24.58], [1.305, 5.771, 24.619], [6.873, 4.023, 22.811], [2.069, 2.081, 19.273], [0.157, 0.516, 24.2], [3.579, 9.532, 13.805], [9.399, 4.015, 22.622], [1.306, 9.265, 24.619], [8.238, 9.378, 20.864], [4.106, 5.777, 24.561], [9.668, 0.642, 20.542], [2.737, 9.27, 23.084], [9.459, 4.019, 20.452], [1.768, 5.721, 19.2], [8.467, 7.504, 18.95], [4.108, 2.276, 24.562], [3.002, 8.986, 20.723], [9.399, 7.517, 22.623], [4.148, 7.522, 22.602], [0.27, 2.381, 20.33], [2.99, 2.297, 20.98], [7.99, 5.773, 23.107], [8.461, 0.676, 18.909], [7.989, 2.273, 23.106], [0.157, 7.518, 24.201], [6.875, 7.525, 22.811], [5.398, 0.525, 24.194], [4.106, 9.274, 24.558], [9.692, 7.444, 20.571], [0.158, 4.017, 24.201], [1.619, 0.517, 22.801], [4.146, 4.02, 22.606], [9.499, 3.969, 16.187], [7.631, 9.351, 17.001], [2.928, 5.779, 20.954], [5.399, 4.024, 24.194], [5.711, 2.711, 20.2], [2.872, 3.965, 19.033], [6.546, 5.775, 24.624], [0.169, 4.392, 18.685], [1.621, 4.02, 22.804], [9.362, 9.273, 24.578], [7.331, 9.332, 19.023], [0.209, 9.25, 21.037], [1.308, 2.266, 24.619], [4.294, 8.966, 17.731], [5.399, 7.525, 24.191], [1.675, 5.264, 16.825], [5.98, 0.407, 18.573], [6.932, 2.308, 18.778], [8.164, 3.168, 15.04], [5.464, 5.582, 20.368], [2.738, 2.27, 23.087], [6.549, 2.276, 24.629], [6.871, 0.526, 22.812], [4.268, 3.912, 20.557], [6.546, 9.276, 24.625], [2.737, 5.772, 23.086], [4.294, 7.338, 20.438], [1.618, 7.52, 22.8], [7.989, 9.276, 23.105], [5.165, 0.388, 15.809], [5.47, 3.151, 17.518], [1.172, 2.357, 17.182], [4.146, 0.523, 22.606], [9.366, 2.267, 24.575], [9.397, 0.513, 22.62], [7.047, 6.004, 19.184], [4.514, 7.179, 16.851], [5.191, 3.984, 16.035], [2.269, 5.668, 14.993], [2.247, 10.067, 16.209], [6.572, 1.551, 10.602], [7.956, 4.135, 18.98], [6.037, 6.142, 17.514], [5.168, 9.602, 14.597], [0.472, 4.024, 17.018], [4.766, 2.922, 14.648], [0.478, 5.939, 14.683], [1.052, 0.827, 16.258], [1.277, 2.408, 12.045], [0.891, 7.689, 19.133], [2.283, 8.951, 14.829], [8.078, 7.829, 14.131], [8.589, 5.329, 13.79], [7.728, 2.47, 11.538], [4.051, 5.341, 15.772], [2.618, 7.41, 15.63], [9.123, 1.532, 12.014], [1.515, 9.177, 19.846], [6.867, 2.905, 13.061], [4.611, 4.409, 12.359], [1.187, 2.757, 13.736], [6.374, 9.909, 13.32], [4.602, 10.637, 17.483], [6.804, 4.39, 15.47], [1.031, 10.73, 19.219], [3.374, 1.161, 18.111], [7.805, 1.895, 16.593], [5.409, 8.07, 15.325], [0.922, 1.28, 14.573], [8.06, 9.508, 13.629], [8.46, 10.744, 16.48], [-0.35, 10.521, 16.828], [6.016, 7.992, 19.729]]}, "run_times": ["melt and quench of 2 cells with the learned potential PET-MAD, 64 runs (180 atoms): 3,212 to 9,440 s each on 4 vCPUs (AMD EPYC, Intel Xeon).", "r²SCAN relaxation, 128 runs (180 atoms): 86 to 940 s each on 16 vCPUs (AMD EPYC, Intel Xeon).", "HSE06 single point, 4 runs (180 atoms): 495 to 1,134 s each on 16 vCPUs (AMD EPYC)."]}